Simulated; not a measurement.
{"formula": "Sr2Ru2As2N", "space_group": "C2/m", "property": "relaxed structure and formation energy", "method": {"name": "r²SCAN", "program": "dft", "known_error": "On compounds other than oxides and halides in our tests, it missed measured formation enthalpies by 0.06 eV per atom and volumes by 1.6% on average. Its competing phases and elements may have used any of our builds. Put on one zero, their energies agreed within 0.13 meV per atom in nine of ten, but about one magnetic run in fifty ended in another state."}, "notes": ["A learned potential took the relaxation's first steps, and DFT finished it. No distortion of lower symmetry was looked for, except any that an order of spins or orbitals brings, so the crystal may be unstable against one.", "The hull is built from a list of measured and predicted phases of these elements, in the same method. Most of those were relaxed by a learned potential and then loosely by DFT, which in a few left the potential's cell as it was.", "In our tests the cohesive energies of 22 transition metals missed by 0.4 eV per atom on average, and a compound carries its elements' errors in proportion.", "The states at the Fermi level are averaged over about 0.1 eV.", "The formation energy is relative to fcc Sr (ferromagnetic in r²SCAN, unlike the real metal; the moments lower that metal by about 8 meV per Sr atom), hcp Ru, black As (not its usual form) and N₂ molecules.", "Our list of phases has no other structure of this formula, so none was compared."], "values": {"formation_energy_eV_per_atom": -0.804, "energy_above_hull_meV_per_atom": 0, "cohesive_energy_eV_per_atom": 4.62, "band_gap_eV": 0.0, "states_at_fermi_level_per_eV_per_atom": 0.45, "unenhanced_sommerfeld_coefficient_mJ_per_K2_per_mol_of_atoms": 1.06, "density_g_per_cm3": 6.49, "volume_Å3_per_atom": 19.79, "magnetic_order": "none", "dimensions_of_bonding": 3, "is_polar": false, "nearest_neighbours_Å": {"Ru–N": 1.88, "Ru–As": 2.44, "Sr–N": 2.76}, "neighbours": {"Sr": "2 N at 2.76 Å (93° apart), 5 As (1 at 3.07, 2 at 3.26 and 2 at 3.35 Å) and 2 Ru at 3.25 Å [1 more As at 3.98 Å]", "Ru": "1 N at 1.88 Å, 3 As (1 at 2.44 and 2 at 2.46 Å) and 2 Ru at 2.98 Å [RuNAs₃ tetrahedron, angles 105 to 113°]", "As": "3 Ru (1 at 2.44 and 2 at 2.46 Å) and 5 Sr (1 at 3.07, 2 at 3.26 and 2 at 3.35 Å)", "N": "2 Ru at 1.88 Å (180° apart) and 4 Sr at 2.76 Å"}, "shortest_distances_of_other_pairs_Å": {"Sr–Sr": 3.77}, "lowest_mixture_of_other_formulas": [{"formula": "SrRu2As2", "space_group": "I4/mmm", "share_of_atoms": 0.5, "formation_energy_eV_per_atom": -0.769, "structure_is_from": "the Materials Project"}, {"formula": "SrN2", "space_group": "I4/mmm", "share_of_atoms": 0.214, "formation_energy_eV_per_atom": -0.654, "structure_is_from": "the Materials Project"}, {"formula": "Sr4As3", "space_group": "Pbam", "share_of_atoms": 0.2, "formation_energy_eV_per_atom": -1.353, "structure_is_from": "the Materials Project"}, {"formula": "Ru", "share_of_atoms": 0.086}], "energy_above_that_mixture_meV_per_atom": -9}, "structure": {"cell": {"a": 11.493, "b": 4.018, "c": 7.217, "beta": 123.75}, "sites": [["Sr", "4i", 0.4411, 0, 0.6969], ["Ru", "4i", 0.1826, 0, 0.0639], ["As", "4i", 0.1851, 0, 0.728], ["N", "2a", 0, 0, 0]], "relaxed_in": "r²SCAN", "before_relaxation": {"source": "a calculated one from the Alexandria database", "space_group": "C2/m", "cell": {"a": 11.558, "b": 4.053, "c": 7.263, "beta": 123.93}, "sites": [["Sr", "4i", 0.4412, 0, 0.6979], ["Ru", "4i", 0.1835, 0, 0.0655], ["As", "4i", 0.1827, 0, 0.7252], ["N", "2a", 0, 0, 0]]}}, "notes_on_the_results": {"notes": ["Through its 5 As and 2 N, Sr shares faces with 3 Sr, edges with 5 Sr and 6 Ru, and corners with 6 Sr and 7 Ru. Through its 3 As and 1 N, Ru shares edges with 6 Sr and 2 Ru, and corners with 7 Sr and 3 Ru (Ru–N/As–Ru 109 to 180°).", "The relaxed crystal is itself among the listed phases, one from Alexandria.", "No lower state came from starting with parallel or opposed spins."]}, "run_times": {"relaxation_and_ground_state": ["The learned potential PET-MAD, first guess at the structure, which DFT may not use (7 atoms): 11 s on 4 vCPUs (AMD EPYC).", "r²SCAN single point, 7 runs (7 atoms): from 12 s (240 k-points, light settings) to 29 s (240 k-points, spin-polarised, light settings) on 4 vCPUs (AMD EPYC), summing to 1.9 min.", "r²SCAN single point, 5 runs: from 9 s (7 atoms, 672 k-points) to 11 s (14 atoms, 120 k-points, spin-polarised, light settings) on 16 vCPUs (AMD EPYC), summing to 49 s.", "r²SCAN relaxation (7 atoms, 288 k-points, 6 steps): 11 s on 16 vCPUs (AMD EPYC).", "r²SCAN single point with band energies (7 atoms, 320 k-points, bands at 418 k-points): 12 s on 16 vCPUs (AMD EPYC).", "Together these used 28 vCPU-minutes."]}}